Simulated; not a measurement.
{"title": "Selective deposition: Ru(EtCp)₂ [bis(ethylcyclopentadienyl)ruthenium] on a layer of the inhibitor BuPO₃H₂ [butylphosphonic acid] on amorphous Al₂O₃ with 7.2 OH per nm²", "layer": {"each_molecule_binds_by": "BuPO₃H₂ + OH* → PC₄H₁₀O₃* + H₂O", "note": "The layer is taken as given here, whether or not it would form and last at a process's temperature. Its groups differ in their H atoms, and by their shortest bonds the cell has 3 PC₄H₉O₃, 2 PC₄H₁₀O₃ and 1 PC₄H₁₁O₃."}, "notation": "A star marks what is bound to the surface, and an inhibitor's group is written as its formula in square brackets.", "series": [{"series": "Selective deposition: Ru(EtCp)₂ [bis(ethylcyclopentadienyl)ruthenium] on a layer of BuPO₃H₂ [butylphosphonic acid] on each surface", "what_changes": "the surface"}, {"series": "Selective deposition: each precursor on a layer of BuPO₃H₂ [butylphosphonic acid] on amorphous Al₂O₃ with 7.2 OH per nm²", "what_changes": "the precursor"}, {"series": "Selective deposition: Ru(EtCp)₂ [bis(ethylcyclopentadienyl)ruthenium] on a layer of each inhibitor on amorphous Al₂O₃ with 7.2 OH per nm²", "what_changes": "the inhibitor"}], "method": {"slab": "The slab was cut from a glass that the learned potential PET-MAD-S 1.6 quenched from the melt, and that r²SCAN+rVV10 relaxed to zero stress. Its lower part is held, and carries three split water molecules. That potential placed the water, and annealed the slab, and r²SCAN+rVV10 then chose among several forms. Learned potentials proposed the layer's packing. For this record DFT relaxed all but the 52 held atoms of the slab's 207 (Al₃₆P₆C₂₄H₆₈O₇₃), in a periodic cell of 10.36 by 10.70 Å at 90° (1.11 nm²) that is 35 Å high. Those atoms and that height are the full layer's.", "dft": "Plane-wave PAW DFT, with a cutoff of 540 eV (around which the plane waves fade out), the Γ point alone, Gaussian smearing of 0.01 eV and a dipole correction. Each gas is one molecule in a box, at the same cutoff. Structures were converged on r²SCAN+rVV10's own forces, to 0.05 eV/Å, or at worst 0.1, unless a doubt says otherwise, by our optimiser, in which a learned potential only chooses the next point. Each energy is then a single point with a search for lower electronic states, magnetic ones included. The values in HSE06-D3(BJ), optB88-vdW, rev-vdW-DF2 and ωB97M-V are such single points on r²SCAN+rVV10's structures, and not those methods' own minima or saddles.", "search": "The structures were proposed by the potential PET-MAD (PET-MAD-S 1.6, learned from r²SCAN without spin), with D3(BJ) added. For binding, the whole precursor was dropped on the layer from up to 24 starts, and the lowest were briefly annealed with the layer. A reaction's own start counts as bound too, unless the potential's way in to it has a hump that would hinder it. A lower start behind such a hump is noted, or listed as a reaction if it binds by over 1.8 eV. Each search's energies count from the lowest, in DFT, of a few forms of the layer alone, among them any lower one that it had itself made. These reactions were searched, unless a note says otherwise: the sort that is fastest on the clean face and up to two others, at the roomiest places that the layer leaves, and the likeliest of a few sorts of attack on the inhibitor. For each, the precursor was lowered into the layer from up to 24 starts, held with its bonds half made, and annealed. The lowest structures were climbed to saddles, or scanned along those bonds. Where the top was low, the precursor was also drawn back out by stages, to look for a higher point on its way in. DFT then converged the best path's top and its products, but didn't follow the path between them. A saddle has a negative curvature in DFT along the reacting bonds, and may have soft unstable motions besides. Where none was reached, the top is a structure that springs held, without the springs' energy, which can lie above or below the true saddle. Where the way in has a top too, the values are for the one whose free energy at 500 K is estimated to be higher, and each rate takes whichever is higher by its own method and temperature. One search or more was repeated with springs that keep the face's reacting atoms or the attacked inhibitor in place, as its first path had strayed. That can also bar a real path, such as one that pulls an atom out of the face. A second learned potential also annealed some of the best structures, and its structure is used where DFT found that clearly lower. Where that had lowered a saddle much, its products were also relaxed from there, and are given if they're clearly lower. A lower pose or path, or another reaction altogether, may exist.", "warnings": "The optimiser's points go through the program's interface for dynamics, which can warn of a trajectory's energy whenever the search jumps to an unrelated structure. A real change of electronic state at a given structure shows against its single point, and is then listed as a doubt.", "states": "All of these are r²SCAN+rVV10's, unless a key names another method. An atom's number is its place in the cell, and a bonded neighbour is any atom within about 1.3 times the sum of the covalent radii, which at a saddle can be a mere contact. Energies count from the surface before the step, with any arriving gas far away. A slab's gap and edges are those of the whole thin slab at its k-points, surface states and underside included, so they aren't the material's own. The dipole is the whole cell's, and is positive where its positive end is on top. The room above a site is the mean distance to the inhibitors' nearest heavy atom from points 1.5, 3 and 4.5 Å above it, each counted up to 6 Å. Positions are those of the precursor and the atoms that hold it, with the vacuum along +z.", "rates": "Rates are by transition-state theory, from each named method's energies on r²SCAN+rVV10's structures, with a value for each temperature. The spread is the range of the methods' logarithms. rev-vdW-DF2 and optB88-vdW are close kin, so their agreement shows little. Gases are ideal, with their translation, rigid rotation, symmetry number and spin. Estimated vibrations come from a rule of ours, which turns a gas's rigid motions into soft vibrations and is fitted to calculated ones, so their prefactors are only typical ones. On 919 calculated states, most of them outside that fit, it misses the free energy's thermal part by 12% on average (about 13-fold in a rate at 280 °C), and by far more with bulky ligands, so it's shifted to match a like calculated state where there is one. For a bulky precursor that is bonded or reacting on an insulator's layer, that shift instead comes from fits of ours to how tightly its structure is held, made on about 4,000 calculated states. With each face left out in turn, they miss those states' thermal part by 5% on average (about threefold in a rate at 250 °C). They're less sure in the most crowded states, and at a top that is no saddle. Every site is taken to cover 0.2 nm², to match the calculated one, to ignore its neighbours and to trap each molecule that strikes it while it's empty. Desorption follows from that by detailed balance. “At once” marks a constant over kT/h, about 10¹³ s⁻¹, where this theory fails and no spread is given. A reaction's rate is how fast an unreacted site is converted for good, if that were its only reaction. A product can fall back until its by-product leaves, or until a further step uses it up, which is assumed to take a second. Only the time that a site spends unreacted is counted, so a rate can exceed that step's. The rate includes the wait for a molecule, so it can't exceed the collisions, and methods that all reach that limit may still differ on the barrier. Tunnelling, other conformers and a weakly bound molecule's free gliding are left out, so the spread isn't the whole error. These are single steps on an ideal face, and not rates of growth."}, "known_errors": ["This method's transition states missed our check against measurements: r²SCAN+rVV10 put 18 of 19, mostly of small molecules on silicon and metals, lower against the gas than experiments do, and was off by 0.38 eV on average (76% of their mean size, or 3.7 decades in a rate at 250 °C), and rev-vdW-DF2 by 0.30 eV (59%). A second check judged r²SCAN+rVV10's mean errors by pass marks that we fixed beforehand. Its measurements are mostly of small molecules, and its desorptions mostly of weakly bound ones, near 200 K. The 55 free-energy barriers to desorption from metals were 22% off, mostly too high, which passes, but is no better than guessing one value for all (rev-vdW-DF2 was 30% off, mostly too low, and misses). Without Au and Ag r²SCAN+rVV10's error is 32%, which would miss. The 31 on bare oxides and graphite were 18% off, which passes (rev-vdW-DF2 was 29% off, and misses). The 20 prefactors of desorption were 1.5 decades off, mostly too high, which only just passes, but is no better than guessing one value for all. The 16 free-energy barriers to a first reaction on metals were 26% off, mostly too low, which misses (rev-vdW-DF2 was 26% off, mostly too low, and misses). The 14 free-energy barriers to a layer's decomposition on metals were 51% off, mostly too high, which misses, and is no better than guessing one value for all (rev-vdW-DF2 was 50% off, and misses). The worst was four times too high, in a perfect layer that left its fragments no free site, and 3 more layers gave no value. The 10 chances that a precursor reacts at a collision were 4.2 decades off, too high in 8, which misses, and is no better than guessing one value for all (rev-vdW-DF2 was 4.0 decades off, too high in 8, and misses). About half of those references are our estimates from the dose that saturates a face, whereas the calculation is for its best site. The 12 chances that H₂ or CH₄ reacts at a collision with a metal were 1.6 decades off, too high in 12, which passes (rev-vdW-DF2 was 1.0 decades off, too high in 10, and passes). The 43 full layers' densities were 27% off, which misses. On metals the outcome was right for 42 of 43 molecules that react on heating, and 18 of 27 that leave whole, which misses. Another 5 of its slowest cases hadn't ended. No rate was checked for a precursor of Mo, Ru or Hf, on a native oxide, or for any precursor on a layer.", "The layer is one packing in a small periodic cell, on an ideal slab, and a missing molecule repeats in every cell. A real layer has a range of gaps, and boundaries and dirt, and can spread aside to make room. A co-reactant can also change it, as by hydrolysing a silane's remaining ligands. So these numbers don't say whether a real film grows. No barrier in a layer has been checked against a measurement.", "Forty cases on layers were searched again, from another seed and with twice the effort. In r²SCAN+rVV10, 76 bound states moved by 0.06 eV on average (5% of the binding), and three were lower by 0.2 to 0.9 eV. 126 reactions' tops moved by 0.15 eV (13% of their mean distance from the gas's level): 12 were lower by 0.2 to 1.3 eV, and 14 higher by 0.2 to 1.0. So the fastest rate at 250 °C moved over a hundredfold on 17 of 75 faces. Both searches share their potentials and their rules for sites, and can miss the same path.", "Outside the rates, energies are electronic ones, extrapolated to no smearing, with no zero-point, thermal or entropy terms and no spin–orbit coupling. They hold for this slab and coverage, and the slab's size wasn't varied for this case.", "These are calculated steps on ideal slabs, and no forecast of whether or where a film grows, even where the methods agree. A rule that we built on such steps called 22 of 50 published cases of selective deposition rightly (44%), where always saying “no selectivity” gets 25.", "The Al₂O₃ slab isn't in its lowest form. The values here count from the slab as it was prepared, unless they say otherwise."], "doubts": ["This is one patch of 1.1 nm² of one glass, whose sites differ from each other and from other patches'."], "on_the_full_layer": {"the_layer_alone": {"room_above_the_roomiest_site_Å": 2.0, "gap_eV": {"r²SCAN+rVV10": 4.72, "HSE06-D3(BJ)": 5.78}, "band_edges_from_the_vacuum_eV": {"r²SCAN+rVV10": {"highest_filled": -6.47, "lowest_empty": -1.74}, "HSE06-D3(BJ)": {"highest_filled": -7.3, "lowest_empty": -1.52}}, "dipole_e_Å": -0.03}, "binding": {"value": {"quantity": "adsorption energy of the whole precursor, which is negative where it binds", "eV": {"r²SCAN+rVV10": -0.73, "HSE06-D3(BJ)": -0.74, "optB88-vdW": -0.99, "rev-vdW-DF2": -0.67, "ωB97M-V": -0.85}, "agreement": "The slab's 5 methods with dispersion agree on the sign, and span 0.32 eV, or 44% of r²SCAN+rVV10's value."}, "held_by": "no bond or hydrogen bond, going by distances", "shortest_distances_Å": {"its Ru to an inhibitor's H": 3.03}, "height_of_its_Ru_above_the_undisturbed_layer's_highest_heavy_atom_Å": 0.6, "bader_charge_of_the_bound_molecule_e": 0.02, "notes_on_the_results": {"doubts": ["The search met a form of the layer that lies 0.35 eV below the one that it was given, and its energies count from that."]}}, "reactions": [{"sort": "exchange of its EtCp with the face's O–H", "equation": "O–H* + Ru(EtCp)₂ → O–Ru(EtCp)* + EtCpH"}, {"sort": "an attack at the inhibitor's own O–H, with the precursor bonding to that group's free O", "equation": "[C₄H₉O₃P]H* + Ru(EtCp)₂ → [C₄H₉O₃P]Ru(EtCp)* + EtCpH", "outcome": "DFT converged a saddle. On the way in between the inhibitors, the potential found no hump that lay above both its own top of the reaction and a level 1.1 eV under the gas.", "doubts": ["Some of these results are doubtful; see the notes after them."], "values": [{"quantity": "energy of the saddle, from the layer and the gas apart", "eV": {"r²SCAN+rVV10": 2.9, "HSE06-D3(BJ)": 3.31, "optB88-vdW": 2.37, "rev-vdW-DF2": 2.86, "ωB97M-V": 2.98}, "agreement": "The slab's 5 methods with dispersion agree on the sign, and span 0.94 eV, or 32% of r²SCAN+rVV10's value."}, {"quantity": "barrier, from the bound precursor to the saddle", "eV": {"r²SCAN+rVV10": 3.63, "HSE06-D3(BJ)": 4.05, "optB88-vdW": 3.36, "rev-vdW-DF2": 3.53, "ωB97M-V": 3.83}, "agreement": "The slab's 5 methods with dispersion span 0.69 eV, or 19% of r²SCAN+rVV10's value."}, {"quantity": "reaction energy with all the products on the surface, from the layer and the gas apart", "eV": {"r²SCAN+rVV10": 2.01, "HSE06-D3(BJ)": 2.48, "optB88-vdW": 1.47, "rev-vdW-DF2": 1.98, "ωB97M-V": 1.96}, "agreement": "The slab's 5 methods with dispersion agree on the sign, and span 1.01 eV, or 50% of r²SCAN+rVV10's value."}, {"quantity": "reaction energy with its last product in the gas, from the layer and the gas apart", "eV": {"r²SCAN+rVV10": 2.65, "HSE06-D3(BJ)": 2.82, "optB88-vdW": 2.23, "rev-vdW-DF2": 2.6, "ωB97M-V": 2.53}, "agreement": "The slab's 5 methods with dispersion agree on the sign, and span 0.59 eV, or 22% of r²SCAN+rVV10's value."}], "states": [{"state": "the reaction's top", "energy_eV": 2.9, "lengths_Å": {"H189–C209": 1.38, "Ru208–O124": 2.31, "O123–H189": 1.25, "Ru208–C209": 3.12, "Ru208–C210": 2.89, "Ru208–C213": 2.33, "Ru208–C214": 2.24, "Ru208–C215": 2.72}, "height_of_its_Ru_above_the_undisturbed_layer's_highest_heavy_atom_Å": -0.7, "other_changes_among_the_surface's_own_bonds": "O79–Al87 and O124–H135 parted", "bonded_neighbours_Å": {"O123": "H189 1.25, P122 1.54", "O124": "P122 1.51, Ru208 2.31", "H189": "O123 1.25, C209 1.38", "Ru208": "C225 2.10, C229 2.11, C226 2.12, C231 2.13, C230 2.15, C214 2.24, C213 2.33, O124 2.31", "C209": "H216 1.09, H189 1.38, C215 1.45, C210 1.45"}, "bader_charges_e": {"O123": -1.45, "O124": -1.52, "H189": 0.46, "Ru208": 0.79, "C209": -0.19}, "gap_eV": {"r²SCAN+rVV10": 2.29, "HSE06-D3(BJ)": 3.41}, "dipole_e_Å": 0.21}, {"state": "the products on the surface", "energy_eV": 2.01, "lengths_Å": {"H189–C209": 1.09, "Ru208–O124": 2.2, "O123–H189": 2.17, "Ru208–C209": 2.76, "Ru208–C210": 2.36, "Ru208–C213": 2.18, "Ru208–C214": 2.14, "Ru208–C215": 2.23}, "height_of_its_Ru_above_the_undisturbed_layer's_highest_heavy_atom_Å": -0.7, "other_changes_among_the_surface's_own_bonds": "O79–Al87 and O124–H135 parted", "bonded_neighbours_Å": {"O123": "P122 1.49", "O124": "P122 1.54, Ru208 2.20", "H189": "C209 1.09", "Ru208": "9 C at 2.14 to 2.36, O124 2.20", "C209": "H189 1.09, H216 1.10, C215 1.51, C210 1.51"}, "bader_charges_e": {"O123": -1.54, "O124": -1.47, "H189": 0.12, "Ru208": 0.89, "C209": 0.05}, "gap_eV": {"r²SCAN+rVV10": 2.62, "HSE06-D3(BJ)": 3.77}, "dipole_e_Å": 0.8}, {"state": "the surface without what leaves", "energy_eV": 2.65, "lengths_Å": {"Ru208–O124": 2.14}, "height_of_its_Ru_above_the_undisturbed_layer's_highest_heavy_atom_Å": -1.7, "other_changes_among_the_surface's_own_bonds": "O79–Al87 and O124–H135 parted", "bonded_neighbours_Å": {"O123": "P122 1.54, Ru208 2.12", "O124": "P122 1.54, Ru208 2.14", "Ru208": "C229 2.09, C231 2.10, C226 2.11, C225 2.12, C230 2.13, O123 2.12, O124 2.14"}, "bader_charges_e": {"O123": -1.46, "O124": -1.47, "Ru208": 0.84}, "gap_eV": {"r²SCAN+rVV10": 2.52, "HSE06-D3(BJ)": 3.53}, "dipole_e_Å": -0.18}], "positions_Å": {"the reaction's top": "P122 5.81 4.66 21.13; O123 5.04 3.39 21.51; O124 5.43 5.81 22.03; H189 4.46 3.64 22.59; Ru208 5.78 6.14 24.29; C209 3.85 3.73 23.82; C210 4.91 3.42 24.77; C211 5.70 2.16 24.75; C212 6.86 2.11 25.72; C213 5.00 4.46 25.70; C214 3.97 5.43 25.41; C215 3.31 5.00 24.26; H216 3.17 2.95 23.49; H217 5.01 1.32 24.95; H218 6.04 1.99 23.72; H219 6.51 2.16 26.76; H220 7.54 2.94 25.56; H221 7.42 1.18 25.61; H222 5.64 4.45 26.58; H223 3.66 6.24 26.05; H224 2.48 5.52 23.81; C225 5.89 8.18 24.79; C226 6.37 7.39 25.90; C227 5.89 7.48 27.31; C228 6.64 8.57 28.08; C229 7.49 6.64 25.42; C230 7.74 6.99 24.05; C231 6.74 7.93 23.66; H232 5.04 8.85 24.81; H233 4.82 7.70 27.32; H234 6.02 6.52 27.81; H235 7.71 8.37 28.10; H236 6.29 8.65 29.11; H237 6.50 9.55 27.60; H238 8.07 5.93 26.00; H239 8.50 6.58 23.41; H240 6.59 8.31 22.66"}, "notes_on_the_results": {"doubts": ["Its saddle wasn't followed down to the reactants and the products.", "The search met a form of the layer that lies 0.35 eV below the one that it was given, and its energies count from that."]}}], "rates": {"celsius": [150, 250, 350], "gas_pressure_Pa": 10, "log10_collisions_with_a_site_per_second": [4.2, 4.1, 4.1], "the_whole_molecule": {"vibrations": "estimated", "entropy_of_adsorption_J_per_mol_K_at_250_C_and_1_bar": -198, "desorption": {"log10_prefactor_per_second_at_250_C": 18.2, "arrhenius_activation_energy_eV_at_250_C": {"r²SCAN+rVV10": 0.62, "rev-vdW-DF2": 0.55, "optB88-vdW": 0.88, "HSE06-D3(BJ)": 0.62, "ωB97M-V": 0.74}, "log10_rate_constant_per_second": {"r²SCAN+rVV10": [10.8, 12.3, "at once"], "rev-vdW-DF2": [11.6, 12.9, "at once"], "optB88-vdW": [7.8, 9.8, 11.1], "HSE06-D3(BJ)": [10.8, 12.2, "at once"], "ωB97M-V": [9.4, 11.1, 12.2], "spread": [3.8, 3.1, null]}}, "log10_share_of_sites_taken_if_it_did_not_react": {"r²SCAN+rVV10": [-6.7, -8.1, -9.1], "rev-vdW-DF2": [-7.4, -8.8, -9.7], "optB88-vdW": [-3.6, -5.7, -7.0], "HSE06-D3(BJ)": [-6.6, -8.1, -9.1], "ωB97M-V": [-5.2, -7.0, -8.1], "spread": [3.8, 3.1, 2.7]}}, "reactions": [{"equation": "O–H* + Ru(EtCp)₂ → O–Ru(EtCp)* + EtCpH"}, {"equation": "[C₄H₉O₃P]H* + Ru(EtCp)₂ → [C₄H₉O₃P]Ru(EtCp)* + EtCpH, where the inhibitor's group is in square brackets", "vibrations": "estimated", "over_its_transition_state_from_the_bound_molecule": {"log10_prefactor_per_second_at_250_C": 12.7, "arrhenius_activation_energy_eV_at_250_C": {"r²SCAN+rVV10": 3.58, "rev-vdW-DF2": 3.47, "optB88-vdW": 3.3, "HSE06-D3(BJ)": 3.99, "ωB97M-V": 3.77}, "log10_rate_constant_per_second": {"r²SCAN+rVV10": [-29.9, -21.7, -16.2], "rev-vdW-DF2": [-28.7, -20.8, -15.4], "optB88-vdW": [-26.6, -19.1, -14.0], "HSE06-D3(BJ)": [-34.8, -25.8, -19.6], "ωB97M-V": [-32.2, -23.7, -17.8], "spread": [8.2, 6.7, 5.6]}}, "log10_reverse_rate_constant_per_second": {"r²SCAN+rVV10": [4.1, 5.9, 7.1], "rev-vdW-DF2": [4.2, 6.0, 7.1], "optB88-vdW": [4.0, 5.8, 7.0], "HSE06-D3(BJ)": [4.7, 6.4, 7.5], "ωB97M-V": [2.6, 4.7, 6.1], "spread": [2.1, 1.7, 1.4]}, "log10_chance_that_a_colliding_molecule_reacts_before_it_leaves": {"r²SCAN+rVV10": [-40.7, -34.0, -29.4], "rev-vdW-DF2": [-40.3, -33.7, -29.1], "optB88-vdW": [-34.4, -28.9, -25.1], "HSE06-D3(BJ)": [-45.6, -38.0, -32.8], "ωB97M-V": [-41.6, -34.8, -30.1], "spread": [11.2, 9.1, 7.7]}, "log10_rate_per_site_per_second_if_it_were_the_only_reaction": {"r²SCAN+rVV10": [-36.5, -29.9, -25.3], "rev-vdW-DF2": [-36.1, -29.5, -25.0], "optB88-vdW": [-30.2, -24.8, -21.0], "HSE06-D3(BJ)": [-41.5, -33.9, -28.7], "ωB97M-V": [-37.5, -30.6, -26.0], "spread": [11.3, 9.1, 7.7]}}]}}, "on_the_layer_with_one_molecule_missing": {"the_layer_alone": {"room_above_the_roomiest_site_Å": 2.2, "gap_eV": {"r²SCAN+rVV10": 4.48, "HSE06-D3(BJ)": 5.45}, "band_edges_from_the_vacuum_eV": {"r²SCAN+rVV10": {"highest_filled": -6.58, "lowest_empty": -2.1}, "HSE06-D3(BJ)": {"highest_filled": -7.33, "lowest_empty": -1.89}}, "dipole_e_Å": -0.24}, "binding": {"value": {"quantity": "adsorption energy of the whole precursor, which is negative where it binds", "eV": {"r²SCAN+rVV10": -0.85, "HSE06-D3(BJ)": -0.81, "optB88-vdW": -1.13, "rev-vdW-DF2": -0.74, "ωB97M-V": -1.03}, "agreement": "The slab's 5 methods with dispersion agree on the sign, and span 0.39 eV, or 46% of r²SCAN+rVV10's value."}, "held_by": "no bond or hydrogen bond, going by distances", "shortest_distances_Å": {"its C to an inhibitor's H": 2.38}, "height_of_its_Ru_above_the_undisturbed_layer's_highest_heavy_atom_Å": -0.4, "bader_charge_of_the_bound_molecule_e": 0.02, "notes_on_the_results": {"doubts": ["The search met a form of the layer that lies 0.47 eV below the one that it was given, and its energies count from that."]}}, "reactions": [{"sort": "exchange of its EtCp with the face's O–H", "equation": "O–H* + Ru(EtCp)₂ → O–Ru(EtCp)* + EtCpH"}, {"sort": "an attack at the inhibitor's own O–H, with the precursor bonding to that group's free O", "equation": "[C₄H₉O₃P]H* + Ru(EtCp)₂ → [C₄H₉O₃P]Ru(EtCp)* + EtCpH", "outcome": "DFT converged a saddle, which in the learned potential leads from the whole precursor to the products. On the way in between the inhibitors, the potential found no hump that lay above both its own top of the reaction and a level 1.1 eV under the gas.", "values": [{"quantity": "energy of the saddle, from the layer and the gas apart", "eV": {"r²SCAN+rVV10": 1.53, "HSE06-D3(BJ)": 1.82, "optB88-vdW": 1.13, "rev-vdW-DF2": 1.59, "ωB97M-V": 1.75}, "agreement": "The slab's 5 methods with dispersion agree on the sign, and span 0.69 eV, or 45% of r²SCAN+rVV10's value."}, {"quantity": "barrier, from the bound precursor to the saddle", "eV": {"r²SCAN+rVV10": 2.38, "HSE06-D3(BJ)": 2.63, "optB88-vdW": 2.26, "rev-vdW-DF2": 2.33, "ωB97M-V": 2.78}, "agreement": "The slab's 5 methods with dispersion span 0.52 eV, or 22% of r²SCAN+rVV10's value."}, {"quantity": "reaction energy with all the products on the surface, from the layer and the gas apart", "eV": {"r²SCAN+rVV10": 0.75, "HSE06-D3(BJ)": 1.11, "optB88-vdW": 0.34, "rev-vdW-DF2": 0.8, "ωB97M-V": 0.88}, "agreement": "The slab's 5 methods with dispersion agree on the sign, and span 0.77 eV, or 103% of r²SCAN+rVV10's value."}, {"quantity": "reaction energy with its last product in the gas, from the layer and the gas apart", "eV": {"r²SCAN+rVV10": 1.41, "HSE06-D3(BJ)": 1.55, "optB88-vdW": 1.15, "rev-vdW-DF2": 1.46, "ωB97M-V": 1.41}, "agreement": "The slab's 5 methods with dispersion agree on the sign, and span 0.40 eV, or 28% of r²SCAN+rVV10's value."}], "states": [{"state": "the reaction's top", "energy_eV": 1.53, "lengths_Å": {"H137–C193": 1.35, "Ru192–O125": 2.21, "O126–H137": 1.28, "Ru192–C193": 3.21, "Ru192–C194": 2.95, "Ru192–C197": 2.33, "Ru192–C198": 2.27, "Ru192–C199": 2.81}, "height_of_its_Ru_above_the_undisturbed_layer's_highest_heavy_atom_Å": -0.9, "bonded_neighbours_Å": {"O125": "P124 1.52, Ru192 2.21", "O126": "P124 1.54", "H137": "C193 1.35", "Ru192": "C214 2.10, C213 2.12, C215 2.12, C210 2.13, C209 2.14, C198 2.27, C197 2.33, O125 2.21", "C193": "H200 1.09, H137 1.35, C194 1.45, C199 1.46"}, "bader_charges_e": {"O125": -1.51, "O126": -1.46, "H137": 0.44, "Ru192": 0.81, "C193": -0.18}, "gap_eV": {"r²SCAN+rVV10": 2.03, "HSE06-D3(BJ)": 2.83}, "dipole_e_Å": -0.16}, {"state": "the products on the surface", "energy_eV": 0.75, "lengths_Å": {"H137–C193": 1.08, "Ru192–O125": 2.16, "O126–H137": 2.26, "Ru192–C193": 2.76, "Ru192–C194": 2.29, "Ru192–C197": 2.16, "Ru192–C198": 2.15, "Ru192–C199": 2.27}, "height_of_its_Ru_above_the_undisturbed_layer's_highest_heavy_atom_Å": -0.8, "bonded_neighbours_Å": {"O125": "P124 1.56, Ru192 2.16", "O126": "P124 1.49", "H137": "C193 1.08", "Ru192": "9 C at 2.15 to 2.29, O125 2.16", "C193": "H137 1.08, H200 1.11, C199 1.50, C194 1.51"}, "bader_charges_e": {"O125": -1.45, "O126": -1.55, "H137": 0.1, "Ru192": 0.9, "C193": 0.06}, "gap_eV": {"r²SCAN+rVV10": 2.7, "HSE06-D3(BJ)": 3.86}, "dipole_e_Å": 0.43}, {"state": "the surface without what leaves", "energy_eV": 1.41, "lengths_Å": {"Ru192–O125": 2.15}, "height_of_its_Ru_above_the_undisturbed_layer's_highest_heavy_atom_Å": -2.1, "bonded_neighbours_Å": {"O125": "P124 1.54, Ru192 2.15", "O126": "P124 1.54, Ru192 2.12", "Ru192": "C213 2.09, C210 2.11, C215 2.11, C214 2.12, C209 2.14, O126 2.12, O125 2.15"}, "bader_charges_e": {"O125": -1.47, "O126": -1.46, "Ru192": 0.85}, "gap_eV": {"r²SCAN+rVV10": 2.27, "HSE06-D3(BJ)": 3.26}, "dipole_e_Å": -0.3}], "positions_Å": {"the reaction's top": "P124 6.38 4.34 20.42; O125 5.21 4.01 21.34; O126 7.10 5.60 20.91; H137 6.61 5.90 22.05; Ru192 5.15 3.23 23.41; C193 6.25 6.25 23.30; C194 4.84 6.16 23.62; C195 3.76 6.99 23.03; C196 2.52 7.10 23.91; C197 4.66 5.18 24.60; C198 5.96 4.66 24.98; C199 6.90 5.29 24.18; H200 6.70 7.24 23.17; H201 4.15 7.99 22.81; H202 3.48 6.57 22.05; H203 2.04 6.13 24.03; H204 1.79 7.78 23.48; H205 2.78 7.47 24.90; H206 3.74 4.99 25.13; H207 6.17 4.05 25.85; H208 7.97 5.13 24.23; C209 5.38 1.14 23.01; C210 5.56 1.40 24.41; C211 6.72 0.94 25.23; C212 6.46 -0.46 25.80; C213 4.35 1.97 24.91; C214 3.43 2.10 23.81; C215 4.06 1.57 22.64; H216 6.11 0.70 22.35; H217 7.62 0.91 24.61; H218 6.91 1.65 26.04; H219 6.27 -1.18 25.00; H220 5.58 -0.45 26.45; H221 7.31 -0.81 26.39; H222 4.16 2.27 25.94; H223 2.43 2.52 23.86; H224 3.67 1.60 21.64"}, "notes_on_the_results": {"doubts": ["The search met a form of the layer that lies 0.62 eV below the one that it was given, and its energies count from that."]}}], "rates": {"celsius": [150, 250, 350], "gas_pressure_Pa": 10, "log10_collisions_with_a_site_per_second": [4.2, 4.1, 4.1], "the_whole_molecule": {"vibrations": "estimated", "entropy_of_adsorption_J_per_mol_K_at_250_C_and_1_bar": -198, "desorption": {"log10_prefactor_per_second_at_250_C": 18.2, "arrhenius_activation_energy_eV_at_250_C": {"r²SCAN+rVV10": 0.74, "rev-vdW-DF2": 0.62, "optB88-vdW": 1.02, "HSE06-D3(BJ)": 0.7, "ωB97M-V": 0.92}, "log10_rate_constant_per_second": {"r²SCAN+rVV10": [9.4, 11.1, 12.2], "rev-vdW-DF2": [10.8, 12.2, "at once"], "optB88-vdW": [6.1, 8.4, 10.0], "HSE06-D3(BJ)": [9.9, 11.5, 12.6], "ωB97M-V": [7.3, 9.4, 10.8], "spread": [4.7, 3.8, null]}}, "log10_share_of_sites_taken_if_it_did_not_react": {"r²SCAN+rVV10": [-5.2, -7.0, -8.1], "rev-vdW-DF2": [-6.6, -8.1, -9.1], "optB88-vdW": [-1.9, -4.3, -5.9], "HSE06-D3(BJ)": [-5.7, -7.4, -8.5], "ωB97M-V": [-3.1, -5.3, -6.7], "spread": [4.7, 3.8, 3.2]}}, "reactions": [{"equation": "O–H* + Ru(EtCp)₂ → O–Ru(EtCp)* + EtCpH"}, {"equation": "[C₄H₉O₃P]H* + Ru(EtCp)₂ → [C₄H₉O₃P]Ru(EtCp)* + EtCpH, where the inhibitor's group is in square brackets", "vibrations": "estimated", "over_its_transition_state_from_the_bound_molecule": {"log10_prefactor_per_second_at_250_C": 12.8, "arrhenius_activation_energy_eV_at_250_C": {"r²SCAN+rVV10": 2.26, "rev-vdW-DF2": 2.2, "optB88-vdW": 2.13, "HSE06-D3(BJ)": 2.51, "ωB97M-V": 2.66}, "log10_rate_constant_per_second": {"r²SCAN+rVV10": [-14.1, -9.0, -5.5], "rev-vdW-DF2": [-13.4, -8.4, -5.0], "optB88-vdW": [-12.6, -7.8, -4.5], "HSE06-D3(BJ)": [-17.1, -11.4, -7.5], "ωB97M-V": [-18.9, -12.8, -8.7], "spread": [6.3, 5.0, 4.2]}}, "log10_reverse_rate_constant_per_second": {"r²SCAN+rVV10": [5.6, 7.1, 8.1], "rev-vdW-DF2": [5.4, 6.9, 8.0], "optB88-vdW": [5.5, 7.0, 8.0], "HSE06-D3(BJ)": [6.4, 7.7, 8.6], "ωB97M-V": [4.4, 6.1, 7.3], "spread": [2.0, 1.6, 1.3]}, "desorption_of_its_by_product": {"log10_rate_constant_per_second": {"r²SCAN+rVV10": [12.6, "at once", "at once"], "rev-vdW-DF2": [12.5, "at once", "at once"], "optB88-vdW": [10.8, 12.4, "at once"], "HSE06-D3(BJ)": ["at once", "at once", "at once"], "ωB97M-V": ["at once", "at once", "at once"]}}, "log10_chance_that_a_colliding_molecule_reacts_before_it_leaves": {"r²SCAN+rVV10": [-23.5, -20.1, -17.7], "rev-vdW-DF2": [-24.2, -20.7, -18.2], "optB88-vdW": [-18.7, -16.2, -14.5], "HSE06-D3(BJ)": [-27.0, -22.9, -20.1], "ωB97M-V": [-26.2, -22.2, -19.5], "spread": [8.3, 6.7, 5.6]}, "log10_rate_per_site_per_second_if_it_were_the_only_reaction": {"r²SCAN+rVV10": [-19.3, -16.0, -13.6], "rev-vdW-DF2": [-20.0, -16.5, -14.1], "optB88-vdW": [-14.5, -12.1, -10.4], "HSE06-D3(BJ)": [-22.8, -18.8, -16.0], "ωB97M-V": [-22.0, -18.1, -15.4], "spread": [8.3, 6.7, 5.6]}}]}}, "run_times": ["annealing of the layer with the learned potential PET-MAD and D3(BJ), 2 runs (191 to 207 atoms): 1,037 to 1,605 s each on 16 vCPUs (AMD EPYC, Intel Xeon).", "search for the precursor's poses on the layer with the learned potential PET-MAD and D3(BJ), 2 runs (224 to 240 atoms): 851 to 1,179 s each on 16 vCPUs (AMD EPYC).", "search for the precursor's reaction in the layer with the learned potential PET-MAD and D3(BJ), 6 runs (224 to 240 atoms): 3,043 to 4,153 s each on 16 vCPUs (AMD EPYC).", "r²SCAN+rVV10 relaxation of a molecule in the DFT code, with the learned potential PET-MAD choosing the steps, 2 runs (33 atoms): 48 to 336 s each on 16 vCPUs (AMD EPYC).", "r²SCAN+rVV10 single point of a molecule in the DFT code, with a search for lower electronic states (33 atoms): 36 s on 16 vCPUs (AMD EPYC).", "r²SCAN+rVV10 relaxation, with the learned potential PET-MAD choosing the steps, 19 runs (191 to 240 atoms): 20 to 343 s each on 16 vCPUs (AMD EPYC, Intel Xeon).", "anneals by molecular dynamics, and relaxations with a learned potential, and not DFT, 4 runs (224 to 240 atoms): 66 to 212 s each on one shared H100.", "r²SCAN+rVV10 single point, with a search for lower electronic states, 15 runs (191 to 240 atoms): 47 to 405 s each on 16 vCPUs (AMD EPYC, Intel Xeon).", "r²SCAN+rVV10 held relaxation, with the learned potential PET-MAD choosing the steps, 2 runs (224 to 240 atoms): 99 to 262 s each on 16 vCPUs (AMD EPYC, Intel Xeon).", "r²SCAN+rVV10 search for a saddle in the DFT code, with the learned potential PET-MAD choosing the steps, 4 runs (224 to 240 atoms): 157 to 868 s each on 16 vCPUs (AMD EPYC, Intel Xeon).", "r²SCAN+rVV10 relaxation of a molecule in the DFT code, with the learned potential PET-MAD choosing the steps (17 atoms): 26 s on 8 vCPUs (AMD EPYC).", "r²SCAN+rVV10 single point of a molecule in the DFT code, with a search for lower electronic states (17 atoms): 52 s on 8 vCPUs (AMD EPYC).", "rev-vdW-DF2 single point, with a search for lower electronic states, 5 runs (191 to 240 atoms): 42 to 427 s each on 16 vCPUs (AMD EPYC, Intel Xeon).", "optB88-vdW single point, with a search for lower electronic states, 5 runs (191 to 240 atoms): 46 to 200 s each on 16 vCPUs (AMD EPYC, Intel Xeon).", "HSE06-D3(BJ) single point, with a search for lower electronic states, 2 runs (191 to 207 atoms): 13 s each on one H200.", "ωB97M-V single point, with a search for lower electronic states, 2 runs (191 to 207 atoms): 24 to 27 s each on one H200.", "rev-vdW-DF2 single point of a molecule in the DFT code, with a search for lower electronic states (33 atoms): 32 s on 16 vCPUs (AMD EPYC).", "optB88-vdW single point of a molecule in the DFT code, with a search for lower electronic states (33 atoms): 22 s on 16 vCPUs (AMD EPYC).", "HSE06-D3(BJ) single point of a molecule in the DFT code, with a search for lower electronic states (33 atoms): 10 s on one H200.", "ωB97M-V single point of a molecule in the DFT code, with a search for lower electronic states (33 atoms): 20 s on one H200.", "rev-vdW-DF2 single point of a molecule in the DFT code, with a search for lower electronic states (17 atoms): 24 s on 8 vCPUs (AMD EPYC).", "optB88-vdW single point of a molecule in the DFT code, with a search for lower electronic states (17 atoms): 18 s on 8 vCPUs (AMD EPYC).", "HSE06-D3(BJ) single point of a molecule in the DFT code, with a search for lower electronic states (17 atoms): 34 s on 8 vCPUs (AMD EPYC).", "ωB97M-V single point of a molecule in the DFT code, with a search for lower electronic states (17 atoms): 67 s on 8 vCPUs (AMD EPYC).", "rev-vdW-DF2 single points on 5 structures in the DFT code, with a search for lower electronic states, 2 runs (224 to 240 atoms): 310 to 1,099 s each on 16 vCPUs (AMD EPYC, Intel Xeon).", "optB88-vdW single points on 5 structures in the DFT code, with a search for lower electronic states, 2 runs (224 to 240 atoms): 330 to 358 s each on 16 vCPUs (AMD EPYC).", "HSE06-D3(BJ) single points on 5 structures in the DFT code, with a search for lower electronic states, 2 runs (224 to 240 atoms): 1,725 to 1,999 s each on 16 vCPUs (AMD EPYC).", "ωB97M-V single points on 5 structures in the DFT code, with a search for lower electronic states (240 atoms): 12,014 s on 16 vCPUs (Intel Xeon).", "HSE06-D3(BJ) single point, with a search for lower electronic states, 3 runs (191 to 240 atoms): 215 to 367 s each on 16 vCPUs (AMD EPYC, Intel Xeon).", "ωB97M-V single point, with a search for lower electronic states, 3 runs (191 to 240 atoms): 643 to 2,550 s each on 16 vCPUs (AMD EPYC, Intel Xeon).", "a run of the DFT code that needed more memory (224 atoms): 2,790 s on 16 vCPUs (Intel Xeon).", "ωB97M-V single points on 5 structures in the DFT code, with a search for lower electronic states (224 atoms): 10,603 s on 32 vCPUs (Intel Xeon)."]}